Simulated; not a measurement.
{"formula": "Ta3AlB8", "space_group": "P6/mmm", "property": "orbital make-up of the electronic states", "method": {"name": "r²SCAN, with Löwdin's projections of the states", "program": "our DFT code", "known_error": "In our tests on 61 crystals, our DFT code and VASP agreed within 0.05 eV on a centre and 1 point on a share nine times in ten, but another choice of orbitals often changes a share by 10 to 60% of itself, and typically moves a centre by 0.1 eV, or by 0.3 for an early metal's d and 0.7 for a metal's p."}, "notes": ["Our DFT code projects the states on free atoms' orbitals, made orthogonal by Löwdin's method, and our own script averages over energy, so counts and shares are approximate.", "A shell's centre is the mean energy of the middle 80% of its filled states, over all its element's atoms, and its marks are the means around their 10% and 90% points. Its count includes its share of the bonds, so a formally empty shell has one too.", "Energies are from the Fermi level, and states are counted down to −17 eV. A shell may have gaps between its marks, so its centre is a mean and needn't be a level. Weight in a distant band can pull a mark far out, and the centre too.", "Densities of states are of both spins, and are converged to about 5%, except beside narrow peaks and in dips. Those at the Fermi level are averaged over about 0.1 eV, so beside a steep edge they take in its tail.", "The rest of the states lies in shells that aren't named, such as most elements' outer s, or in no orbital, as between the atoms. Most metals' empty p shells aren't projected on, so their neighbours' counts and shares take in part of that weight.", "These states are calculated without spin–orbit coupling, which would split Ta 5d."], "values": {"filled_shells": {"Ta 5d": {"electrons_per_atom": 3.9, "centre_eV": -4.8, "lower_mark_eV": -10.4, "upper_mark_eV": -0.8}, "Al 3p": {"electrons_per_atom": 1.4, "centre_eV": -8.98, "lower_mark_eV": -14.2, "upper_mark_eV": -3.5}, "B 2p": {"electrons_per_atom": 2.6, "centre_eV": -6.51, "lower_mark_eV": -11.5, "upper_mark_eV": -2.9}}, "states_at_the_fermi_level_per_eV_per_atom": 0.23, "mean_states_per_eV_per_atom_in_ranges_from_the_fermi_level": {"−1.5 to 0 eV": 0.16, "−0.3 to 0 eV": 0.22, "0 to 0.3 eV": 0.23, "0 to 1.5 eV": 0.29}, "shares_at_the_fermi_level_percent": {"Ta 5d": 67, "B 2p": 26, "Al 3p": 1, "the rest": 6}, "states_at_the_fermi_level_per_eV_per_atom_of_its_element": {"Ta 5d": 0.63, "Al 3p": 0.033, "B 2p": 0.092}}, "structure": {"cell": {"a": 3.044, "c": 13.462}, "sites": [["Ta", "1a", 0, 0, 0], ["Ta", "2e", 0, 0, 0.2455], ["Al", "1b", 0, 0, 0.5], ["B", "4h", "1/3", "2/3", 0.1242], ["B", "4h", "1/3", "2/3", 0.3794]], "relaxed_in": "r²SCAN", "starting_structure": "a calculated one from the Materials Project"}, "ground_state": {"method": "r²SCAN", "program": "our DFT code", "energy_above_hull_meV_per_atom": 87, "magnetic_order": "none"}, "notes_on_the_results": {"notes": ["Within 1.5 eV of the Fermi level the density of states, per eV and atom and averaged over about 0.1 eV, is highest (0.37) at +0.65 eV. Within 1.5 eV of the Fermi level it is lowest (0.099) at −1.30 eV."]}, "run_times": {"this_property": ["Our DFT code, r²SCAN single point with density of states (12 atoms, 507 k-points, 3,125-point k-mesh for the density of states): 7 s on 16 vCPUs (AMD EPYC)."]}}